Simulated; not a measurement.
{"series": "Ions by the loss of F from SnF2(NH2)ₙ, in the gas", "what_changes": "the number of NH2 ligands, n", "about": "These values are gathered from the members' own records, and the series may have further members that aren't given here. A pair of members is compared in the methods that have both. The methods disagree on it if two put it in opposite orders, each by more than any stated margin, and it's otherwise too close to tell if one is within that margin. Signs are counted likewise. A percentage is null where the mean size is within the margin. Agreement between methods doesn't show that they're right.", "quantities": [{"quantity": "the threshold at 0 K of dissociative attachment, with the electron on what is lost, in eV", "methods_and_checks": ["A threshold is the least energy that an electron has to bring for the parts at rest, with no barrier or resonance calculated, and a negative one means that the step gives out energy. Single points in PySCF, in a triple-zeta basis with diffuse functions (quadruple zeta for CCSD(T)), on ωB97X-D3(BJ) structures, with a shared spin–orbit shift and, unless the value is vertical, zero-point energy. A member may never have been made. Each ion has the lowest form that any start reached. Other isomers weren't searched for, and may lie lower. Thresholds of attachment aren't checked against measurements."], "members": [{"member": "e⁻ + SnF2 → SnF + F⁻", "ωB97M-V": 1.88, "PBE0-D3(BJ)": 1.88, "r²SCAN-D4": 1.97, "B2GP-PLYP-D3(BJ)": 1.85, "CCSD(T)": 1.92}, {"member": "e⁻ + SnF2(NH2) → SnF(NH2) + F⁻", "ωB97M-V": -0.43, "PBE0-D3(BJ)": -0.29, "r²SCAN-D4": -0.14, "B2GP-PLYP-D3(BJ)": -0.52, "CCSD(T)": -0.44}, {"member": "e⁻ + SnF2(NH2)2 → SnF(NH2)2 + F⁻", "ωB97M-V": 1.55, "PBE0-D3(BJ)": 1.47, "r²SCAN-D4": 1.43, "B2GP-PLYP-D3(BJ)": 1.48, "CCSD(T)": 1.64}], "agreement": {"margin": 0.05, "all methods": {"on_each_member's_sign": {"agree": 3, "disagree": 0}, "on_each_pair's_order": {"agree": 3, "disagree": 0}}, "PBE0-D3(BJ) against ωB97M-V": {"on_each_member's_sign": {"agree": 3, "disagree": 0}, "on_each_pair's_order": {"agree": 3, "disagree": 0}, "mean_difference": 0.02, "mean_absolute_difference_as_percent_of_the_mean_size": 5.7, "mean_absolute_difference_in_changes_between_members_as_percent_of_their_mean_size": 9.5}, "r²SCAN-D4 against ωB97M-V": {"on_each_member's_sign": {"agree": 3, "disagree": 0}, "on_each_pair's_order": {"agree": 3, "disagree": 0}, "mean_difference": 0.0867, "mean_absolute_difference_as_percent_of_the_mean_size": 13.0, "mean_absolute_difference_in_changes_between_members_as_percent_of_their_mean_size": 17.7}, "B2GP-PLYP-D3(BJ) against ωB97M-V": {"on_each_member's_sign": {"agree": 3, "disagree": 0}, "on_each_pair's_order": {"agree": 3, "disagree": 0}, "mean_difference": -0.0633, "mean_absolute_difference_as_percent_of_the_mean_size": 4.9, "mean_absolute_difference_in_changes_between_members_as_percent_of_their_mean_size": 2.6}, "CCSD(T) against ωB97M-V": {"on_each_member's_sign": {"agree": 3, "disagree": 0}, "on_each_pair's_order": {"agree": 3, "disagree": 0}, "mean_difference": 0.04, "mean_absolute_difference_as_percent_of_the_mean_size": 3.6, "mean_absolute_difference_in_changes_between_members_as_percent_of_their_mean_size": 4.3}}}, {"quantity": "the threshold at 0 K of dissociative ionisation, in eV", "methods_and_checks": ["A threshold is the least energy that an electron has to bring for the parts at rest, with no barrier or resonance calculated, and a negative one means that the step gives out energy. Single points in PySCF, in a triple-zeta basis with diffuse functions (quadruple zeta for CCSD(T)), on ωB97X-D3(BJ) structures, with a shared spin–orbit shift and, unless the value is vertical, zero-point energy. A member may never have been made. Each ion has the lowest form that any start reached. Other isomers weren't searched for, and may lie lower. The check that follows covers only the members that are marked as within it. On 16 measured thresholds of dissociative ionisation (of halomethanes, three hydrides and three carbonyls), ωB97M-V is off by a mean of 0.25 eV (2.1%), which passes the limit of 3% that was set beforehand, as do its trends."], "members": [{"member": "e⁻ + SnF2 → SnF⁺ + F + 2 e⁻", "ωB97M-V": 12.44, "PBE0-D3(BJ)": 12.38, "r²SCAN-D4": 12.6, "B2GP-PLYP-D3(BJ)": 12.42, "CCSD(T)": 12.5}, {"member": "e⁻ + SnF2(NH2) → SnF(NH2)⁺ + F + 2 e⁻", "ωB97M-V": 11.97, "PBE0-D3(BJ)": 11.91, "r²SCAN-D4": 12.12, "B2GP-PLYP-D3(BJ)": 11.87, "CCSD(T)": 12.03}, {"member": "e⁻ + SnF2(NH2)2 → SnF(NH2)2⁺ + F + 2 e⁻", "ωB97M-V": 12.44, "PBE0-D3(BJ)": 12.29, "r²SCAN-D4": 12.46, "B2GP-PLYP-D3(BJ)": 12.4, "CCSD(T)": 12.54}], "agreement": {"margin": 0.05, "all methods": {"on_each_member's_sign": {"agree": 3, "disagree": 0}, "on_each_pair's_order": {"agree": 2, "disagree": 0, "too_close_to_tell": 1}}, "PBE0-D3(BJ) against ωB97M-V": {"on_each_member's_sign": {"agree": 3, "disagree": 0}, "on_each_pair's_order": {"agree": 2, "disagree": 0, "too_close_to_tell": 1}, "mean_difference": -0.09, "mean_absolute_difference_as_percent_of_the_mean_size": 0.7, "mean_absolute_difference_in_changes_between_members_as_percent_of_their_mean_size": 19.1}, "r²SCAN-D4 against ωB97M-V": {"on_each_member's_sign": {"agree": 3, "disagree": 0}, "on_each_pair's_order": {"agree": 2, "disagree": 0, "too_close_to_tell": 1}, "mean_difference": 0.11, "mean_absolute_difference_as_percent_of_the_mean_size": 0.9, "mean_absolute_difference_in_changes_between_members_as_percent_of_their_mean_size": 29.8}, "B2GP-PLYP-D3(BJ) against ωB97M-V": {"on_each_member's_sign": {"agree": 3, "disagree": 0}, "on_each_pair's_order": {"agree": 2, "disagree": 0, "too_close_to_tell": 1}, "mean_difference": -0.0533, "mean_absolute_difference_as_percent_of_the_mean_size": 0.4, "mean_absolute_difference_in_changes_between_members_as_percent_of_their_mean_size": 17.0}, "CCSD(T) against ωB97M-V": {"on_each_member's_sign": {"agree": 3, "disagree": 0}, "on_each_pair's_order": {"agree": 2, "disagree": 0, "too_close_to_tell": 1}, "mean_difference": 0.0733, "mean_absolute_difference_as_percent_of_the_mean_size": 0.6, "mean_absolute_difference_in_changes_between_members_as_percent_of_their_mean_size": 8.5}}}, {"quantity": "the threshold at 0 K of dissociative attachment, with the electron on what remains, in eV", "methods_and_checks": ["A threshold is the least energy that an electron has to bring for the parts at rest, with no barrier or resonance calculated, and a negative one means that the step gives out energy. Single points in PySCF, in a triple-zeta basis with diffuse functions (quadruple zeta for CCSD(T)), on ωB97X-D3(BJ) structures, with a shared spin–orbit shift and, unless the value is vertical, zero-point energy. A member may never have been made. Each ion has the lowest form that any start reached. Other isomers weren't searched for, and may lie lower. Thresholds of attachment aren't checked against measurements."], "members": [{"member": "e⁻ + SnF2 → SnF⁻ + F", "ωB97M-V": 4.16, "PBE0-D3(BJ)": 3.94, "r²SCAN-D4": 4.03, "B2GP-PLYP-D3(BJ)": 4.16, "CCSD(T)": 4.15}, {"member": "e⁻ + SnF2(NH2) → SnF(NH2)⁻ + F", "ωB97M-V": 2.37, "PBE0-D3(BJ)": 2.33, "r²SCAN-D4": 2.52, "B2GP-PLYP-D3(BJ)": 2.32, "CCSD(T)": 2.35}, {"member": "e⁻ + SnF2(NH2)2 → SnF(NH2)2⁻ + F", "ωB97M-V": 2.29, "PBE0-D3(BJ)": 2.26, "r²SCAN-D4": 2.33, "B2GP-PLYP-D3(BJ)": 2.25, "CCSD(T)": 2.35}], "agreement": {"margin": 0.05, "all methods": {"on_each_member's_sign": {"agree": 3, "disagree": 0}, "on_each_pair's_order": {"agree": 2, "disagree": 0, "too_close_to_tell": 1}}, "PBE0-D3(BJ) against ωB97M-V": {"on_each_member's_sign": {"agree": 3, "disagree": 0}, "on_each_pair's_order": {"agree": 3, "disagree": 0}, "mean_difference": -0.0967, "mean_absolute_difference_as_percent_of_the_mean_size": 3.3, "mean_absolute_difference_in_changes_between_members_as_percent_of_their_mean_size": 10.2}, "r²SCAN-D4 against ωB97M-V": {"on_each_member's_sign": {"agree": 3, "disagree": 0}, "on_each_pair's_order": {"agree": 3, "disagree": 0}, "mean_difference": 0.02, "mean_absolute_difference_as_percent_of_the_mean_size": 3.6, "mean_absolute_difference_in_changes_between_members_as_percent_of_their_mean_size": 15.0}, "B2GP-PLYP-D3(BJ) against ωB97M-V": {"on_each_member's_sign": {"agree": 3, "disagree": 0}, "on_each_pair's_order": {"agree": 3, "disagree": 0}, "mean_difference": -0.03, "mean_absolute_difference_as_percent_of_the_mean_size": 1.0, "mean_absolute_difference_in_changes_between_members_as_percent_of_their_mean_size": 2.7}, "CCSD(T) against ωB97M-V": {"on_each_member's_sign": {"agree": 3, "disagree": 0}, "on_each_pair's_order": {"agree": 2, "disagree": 0, "too_close_to_tell": 1}, "mean_difference": 0.01, "mean_absolute_difference_as_percent_of_the_mean_size": 1.0, "mean_absolute_difference_in_changes_between_members_as_percent_of_their_mean_size": 4.3}}}]}